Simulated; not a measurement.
{"series": "Competing phases: rutile TiO₂ with 1 Sc for Ti and 1 M for Ti in 16 formula units, in the lowest arrangement found, stress-free", "what_changes": "M", "about": "These values are gathered from the members' own records, and the series may have further members that aren't given here. A pair of members is compared in the methods that have both. The methods disagree on it if two put it in opposite orders, each by more than any stated margin, and it's otherwise too close to tell if one is within that margin. Signs are counted likewise. A percentage is null where the mean size is within the margin. Agreement between methods doesn't show that they're right.", "quantities": [{"quantity": "the anatase phase's energy over the rutile one's, in meV per formula unit", "methods_and_checks": ["DFT in VASP at 0 K, in small ordered cells, from structures that the learned potential PET-MAD proposed. Each functional has its own relaxations, but for HSE06, which is on the r²SCAN+rVV10 structures. Of the checks against measurements that bear on such cells, r²SCAN+rVV10 passed none and missed 1, as the members' records say. A doped cell is one arrangement in one shape of cell, either of which can decide the sign of a change. Every method here puts undoped anatase, brookite and α-PbO₂-type TiO₂ below rutile, though all three are measured to lie above it."], "members": [{"member": "P", "note": "The anatase cell ends in another form in the LDA than in r²SCAN+rVV10 and PBEsol, so their values are for different structures, in which some distances differ by about 2.2 Å or more, even at one volume.", "r²SCAN+rVV10": -15.4, "PBEsol": -59.8, "LDA": -18.2, "HSE06": -108.5}, {"member": "Sb", "r²SCAN+rVV10": 20.3, "PBEsol": -41.0, "LDA": -12.2, "HSE06": -69.6}, {"member": "Ta", "r²SCAN+rVV10": 4.0, "PBEsol": -56.0, "LDA": -27.8, "HSE06": -87.0}, {"member": "V", "r²SCAN+rVV10": 7.9, "PBEsol": -49.9, "LDA": -21.6, "HSE06": -79.8}], "agreement": {"margin": 1.5, "all methods": {"on_each_member's_sign": {"agree": 1, "disagree": 3}, "on_each_pair's_order": {"agree": 4, "disagree": 2}}, "PBEsol against r²SCAN+rVV10": {"on_each_member's_sign": {"agree": 1, "disagree": 3}, "on_each_pair's_order": {"agree": 6, "disagree": 0}, "mean_difference": -55.9, "mean_absolute_difference_as_percent_of_the_mean_size": 469.5, "mean_absolute_difference_in_changes_between_members_as_percent_of_their_mean_size": 47.7}, "LDA against r²SCAN+rVV10": {"on_each_member's_sign": {"agree": 1, "disagree": 3}, "on_each_pair's_order": {"agree": 4, "disagree": 2}, "mean_difference": -24.1, "mean_absolute_difference_as_percent_of_the_mean_size": 202.9, "mean_absolute_difference_in_changes_between_members_as_percent_of_their_mean_size": 82.3}, "HSE06 against r²SCAN+rVV10": {"on_each_member's_sign": {"agree": 1, "disagree": 3}, "on_each_pair's_order": {"agree": 6, "disagree": 0}, "mean_difference": -90.4, "mean_absolute_difference_as_percent_of_the_mean_size": 759.9, "mean_absolute_difference_in_changes_between_members_as_percent_of_their_mean_size": 15.6}}}, {"quantity": "the α-PbO₂-type phase's energy over the rutile one's, in meV per formula unit", "methods_and_checks": ["DFT in VASP at 0 K, in small ordered cells, from structures that the learned potential PET-MAD proposed. Each functional has its own relaxations, but for HSE06, which is on the r²SCAN+rVV10 structures. Of the checks against measurements that bear on such cells, r²SCAN+rVV10 passed none and missed 1, as the members' records say. A doped cell is one arrangement in one shape of cell, either of which can decide the sign of a change. Every method here puts undoped anatase, brookite and α-PbO₂-type TiO₂ below rutile, though all three are measured to lie above it."], "members": [{"member": "P", "r²SCAN+rVV10": -42.5, "PBEsol": -23.5, "LDA": -17.5, "HSE06": -29.7}, {"member": "Sb", "r²SCAN+rVV10": -25.8, "PBEsol": -22.7, "LDA": -29.9, "HSE06": -8.7}, {"member": "Ta", "r²SCAN+rVV10": -29.5, "PBEsol": -24.9, "LDA": -32.0, "HSE06": -12.5}, {"member": "V", "r²SCAN+rVV10": -30.9, "PBEsol": -24.6, "LDA": -31.4, "HSE06": -12.2}], "agreement": {"margin": 1.5, "all methods": {"on_each_member's_sign": {"agree": 4, "disagree": 0}, "on_each_pair's_order": {"agree": 1, "disagree": 3, "too_close_to_tell": 2}}, "PBEsol against r²SCAN+rVV10": {"on_each_member's_sign": {"agree": 4, "disagree": 0}, "on_each_pair's_order": {"agree": 2, "disagree": 0, "too_close_to_tell": 4}, "mean_difference": 8.25, "mean_absolute_difference_as_percent_of_the_mean_size": 25.6, "mean_absolute_difference_in_changes_between_members_as_percent_of_their_mean_size": 95.9}, "LDA against r²SCAN+rVV10": {"on_each_member's_sign": {"agree": 4, "disagree": 0}, "on_each_pair's_order": {"agree": 1, "disagree": 3, "too_close_to_tell": 2}, "mean_difference": 4.48, "mean_absolute_difference_as_percent_of_the_mean_size": 24.9, "mean_absolute_difference_in_changes_between_members_as_percent_of_their_mean_size": 173.4}, "HSE06 against r²SCAN+rVV10": {"on_each_member's_sign": {"agree": 4, "disagree": 0}, "on_each_pair's_order": {"agree": 5, "disagree": 0, "too_close_to_tell": 1}, "mean_difference": 16.4, "mean_absolute_difference_as_percent_of_the_mean_size": 51.0, "mean_absolute_difference_in_changes_between_members_as_percent_of_their_mean_size": 34.6}}}]}